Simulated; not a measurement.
{"material": "amorphous Sb₂₂Ge₁₂S₅₃Se₁₃", "family": "selector and phase-change alloys", "design": {"base": "S", "second": "Ge", "second_percent": 12, "third": "Se", "third_percent": 13, "fourth": "Sb", "fourth_percent": 22}, "nominal_atomic_percent": {"Ge": 12.0, "S": 53.0, "Sb": 22.0, "Se": 13.0}, "method": "One cell of this glass, which learned potentials quenched from the melt and DFT then relaxed. One cell's values scatter about the glass's. The melts were cooled under a load, which was chosen to bring six trial glasses near their measured densities. So fast a quench leaves more disorder than a real glass has, and the composition may really crystallise or unmix. VASP then calculated the cells in r²SCAN+rVV10 at one k-point, without spin. A learned potential proposes how the ions follow a strain or a field, and directions in which it slides are pinned. That can leave one cell's modulus a fifth too high. The moduli are Voigt's averages, an upper bound. Neighbours are counted within 0.4 Å of the sum of their covalent radii but not across four-membered rings, and their means are over the atoms. The mean bond length averages each kind of bond's median. The formation energy is from the elements' crystals and molecules, with no correction. The electrons' responses are plain r²SCAN's. The spectrum is of independent electrons on a finer mesh, with the empty bands raised by HSE06's shift. Tauc's line is fitted where α is 100,000 to 400,000 per cm. The index is at 1550 nm, from that spectrum alone. The index leaves out the defects' absorption, below the Tauc gap or under 0.25 eV in r²SCAN. A nearly gapless cell's index can be a fifth from the others'.", "check_against_measurements": {"summary": "Against measurements on chalcogenide films and glasses, this method's mean error, and its root-mean-square error in a change, were: density 3% low and 4% (32 cases, and 1 with no value); Young's modulus 14% low and 20% (32 cases); index 7% high and 11% (18 cases); dielectric constant κ 4% high and 24% (8 cases, and 2 with no value); Tauc gap 22% low and 29% (27 cases). Over amorphous materials of all sorts, they were 1% high and 2% for 50 bond lengths, and 1% high and 13% for 53 coordination numbers. Between like materials the Tauc gap did no better than predicting no change. There were too few cases to judge dielectric constant κ. No formation energy or thermal conductivity was compared.", "properties": {"density": {"bar": "met", "least_change_taken_as_resolved": "10%"}, "Young's modulus": {"bar": "missed, with an error in a change of 20%, against a bar of 13% and 44% for predicting no change", "least_change_taken_as_resolved": "22%"}, "refractive index": {"bar": "missed, with an error in a change of 11%, against a bar of 3.5% and 22% for predicting no change", "least_change_taken_as_resolved": "13%"}, "mean bond length": {"bar": "missed, with an error in a change of 2.7% among films, against a bar of 2% and 22% for predicting no change", "least_change_taken_as_resolved": "4%"}, "mean coordination number": {"bar": "missed, with an error in a change of 13% (15% among films), against a bar of 10% and 69% for predicting no change", "least_change_taken_as_resolved": "17%"}}, "failed": {"Tauc gap, between like materials": "an error in a change of 29%, against a bar of 9% and 24% for predicting no change"}}, "atoms_in_the_cell": {"Ge": 12, "S": 53, "Sb": 22, "Se": 13}, "density_g_per_cm3": 3.707, "youngs_modulus_gpa": 18.777, "mean_coordination": 2.52, "mean_bond_length_angstrom": 2.397, "formation_energy_ev_per_atom": -0.195, "static_dielectric_constant": 12.791, "refractive_index": 2.519, "tauc_gap_ev": 2.132, "bulk_modulus_gpa": 15.07, "shear_modulus_gpa": 7.265, "electronic_dielectric_constant": 6.51, "hse06_gap_between_levels_at_gamma_ev": 1.218, "failures": [], "structure_from_the_learned_potential": {"cubic_cell_side_angstrom": 14.059, "positions_angstrom": {"Ge": [[4.429, 9.217, 1.629], [5.604, 3.761, 8.968], [13.654, 13.519, 3.464], [7.403, 4.557, 6.141], [11.026, 4.918, 4.734], [11.948, 3.428, 11.842], [13.482, 5.867, 10.116], [1.69, 4.215, 0.934], [7.174, 10.79, 3.785], [3.689, 0.515, 9.321], [10.797, 0.006, 8.471], [12.703, 10.657, 12.895]], "S": [[9.286, 9.327, 13.797], [9.359, 5.951, 12.55], [0.157, 0.957, 4.943], [12.564, 9.591, 6.525], [13.229, 5.204, 12.221], [0.923, 7.509, 10.33], [8.567, 6.646, 1.947], [12.927, 3.989, 5.387], [12.465, 1.351, 7.992], [8.557, 9.438, 4.729], [0.052, 4.237, 8.753], [5.155, 1.998, 10.312], [11.947, 6.829, 0.879], [4.414, 13.183, 1.308], [11.783, 6.88, 9.142], [6.409, 2.801, 7.137], [11.112, 7.111, 4.762], [2.932, 12.955, 4.349], [4.638, 6.714, 11.96], [2.299, 9.501, 1.501], [7.848, 11.539, 1.801], [4.716, 7.001, 1.918], [9.7, 0.186, 10.414], [5.218, 2.308, 1.93], [6.572, 4.707, 4.108], [5.379, 9.867, 13.781], [1.882, 9.863, 5.307], [11.683, 9.111, 11.651], [4.729, 13.17, 8.009], [7.131, 5.047, 9.948], [12.795, 0.073, 1.508], [6.054, 12.733, 11.145], [6.728, 4.109, 13.751], [9.741, 0.419, 2.924], [7.133, 12.641, 5.068], [1.503, 12.447, 2.94], [13.888, 2.995, 1.015], [11.59, 12.572, 12.602], [11.565, 11.961, 8.733], [3.757, 6.629, 5.309], [9.314, 0.216, 6.857], [2.114, 1.585, 8.217], [3.733, 0.835, 1.898], [2.743, 3.072, 13.338], [1.513, 11.079, 8.582], [12.045, 12.108, 4.125], [10.639, 3.654, 10.136], [7.04, 6.573, 6.95], [10.684, 3.046, 13.727], [10.47, 3.792, 2.854], [4.146, 9.804, 10.345], [3.348, 0.83, 4.172], [0.717, 11.022, 12.077]], "Sb": [[5.601, 2.04, 13.564], [13.47, 8.123, 4.766], [0.267, 11.343, 6.476], [11.931, 1.719, 5.565], [2.607, 8.075, 6.913], [2.308, 6.982, 2.652], [13.089, 8.931, 9.593], [7.461, 13.885, 2.47], [0.495, 12.656, 10.227], [3.413, 8.809, 12.448], [0.924, 1.341, 13.653], [7.477, 7.725, 13.297], [8.474, 3.736, 11.724], [10.969, 12.51, 1.896], [10.059, 11.761, 10.818], [7.04, 13.61, 8.949], [5.523, 7.767, 9.926], [6.124, 7.105, 4.641], [9.198, 11.772, 6.229], [10.346, 8.523, 1.823], [10.208, 5.217, 0.855], [1.997, 3.38, 9.929]], "Se": [[9.689, 4.017, 6.479], [2.552, 4.312, 3.067], [7.776, 11.174, 8.359], [8.014, 0.524, 13.795], [12.837, 10.115, 1.079], [2.776, 13.519, 11.245], [1.428, 6.431, 0.248], [7.733, 8.739, 10.918], [4.91, 10.225, 3.729], [0.583, 6.522, 6.419], [13.446, 1.594, 11.524], [7.531, 12.509, 12.697], [3.627, 4.978, 8.575]]}}, "structure_relaxed_by_dft": {"cubic_cell_side_angstrom": 14.114, "positions_angstrom": {"Ge": [[4.497, 9.191, 1.75], [5.575, 3.859, 9.001], [13.744, 13.504, 3.431], [7.383, 4.535, 6.13], [10.985, 4.894, 4.746], [12.015, 3.502, 11.894], [13.554, 5.946, 10.103], [1.621, 4.003, 0.909], [7.244, 10.808, 3.86], [3.674, 0.62, 9.408], [10.874, 0.04, 8.518], [12.741, 10.671, 12.949]], "S": [[9.341, 9.417, 13.851], [9.411, 6.055, 12.547], [0.175, 0.952, 4.876], [12.487, 9.624, 6.658], [13.329, 5.281, 12.238], [0.976, 7.566, 10.285], [8.595, 6.758, 1.959], [12.912, 3.977, 5.365], [12.545, 1.373, 7.975], [8.559, 9.381, 4.781], [0.037, 4.334, 8.709], [5.085, 2.149, 10.409], [11.957, 6.869, 0.893], [4.656, 13.202, 1.297], [11.876, 6.993, 9.133], [6.359, 2.831, 7.181], [11.007, 7.103, 4.837], [2.961, 12.994, 4.368], [4.623, 6.814, 12.006], [2.286, 9.027, 2.105], [7.838, 11.557, 1.853], [5.062, 6.957, 1.648], [9.798, 0.243, 10.483], [5.303, 2.293, 1.923], [6.7, 4.674, 4.035], [5.083, 10.072, 13.951], [1.651, 10.041, 5.256], [11.743, 9.097, 11.726], [4.751, 13.288, 8.162], [7.11, 5.169, 9.953], [12.871, 14.001, 1.446], [6.126, 12.864, 11.276], [6.85, 4.09, 13.826], [9.841, 0.273, 3.048], [7.126, 12.651, 5.153], [1.608, 12.585, 2.867], [13.906, 2.805, 1.071], [11.653, 12.608, 12.676], [11.633, 12.053, 8.779], [3.765, 6.83, 4.95], [9.357, 0.248, 6.905], [2.101, 1.656, 8.26], [3.867, 0.747, 1.935], [2.711, 2.929, 13.393], [1.511, 11.177, 8.598], [12.189, 12.065, 4.158], [10.724, 3.764, 10.169], [6.934, 6.593, 6.862], [10.715, 3.092, 13.731], [10.44, 3.789, 2.848], [4.014, 9.938, 10.566], [3.549, 0.794, 4.157], [0.703, 11.05, 12.107]], "Sb": [[5.793, 1.965, 13.643], [13.258, 8.278, 4.736], [0.082, 11.441, 6.597], [12.007, 1.673, 5.542], [2.45, 8.158, 6.665], [2.824, 6.637, 2.513], [13.163, 9.044, 9.688], [7.518, 13.914, 2.566], [0.506, 12.72, 10.277], [3.277, 8.812, 12.568], [0.868, 1.204, 13.606], [7.603, 7.772, 13.294], [8.517, 3.846, 11.697], [11.017, 12.446, 1.947], [10.078, 11.87, 10.892], [7.053, 13.778, 9.084], [5.447, 7.965, 9.997], [6.415, 7.118, 4.477], [9.214, 11.899, 6.358], [10.413, 8.597, 1.822], [10.191, 5.252, 0.871], [1.987, 3.517, 9.906]], "Se": [[9.655, 4.013, 6.52], [2.503, 4.175, 3.124], [7.794, 11.339, 8.49], [8.155, 0.461, 13.961], [12.949, 10.074, 1.068], [2.743, 13.672, 11.335], [1.428, 6.284, 0.372], [7.701, 8.881, 10.957], [4.975, 10.161, 3.83], [0.489, 6.578, 6.166], [13.467, 1.643, 11.505], [7.653, 12.523, 12.77], [3.618, 5.082, 8.515]]}}, "run_times": ["melt and quench on a learned NEP in LAMMPS, and an anneal on PET-MAD-S 1.6, 6 runs (100 atoms): 1,151 to 1,199 s each on 4 vCPUs (AMD EPYC).", "r²SCAN+rVV10 relaxation in VASP, 6 runs (100 atoms): 498 to 2,830 s each on 16 vCPUs (AMD EPYC).", "r²SCAN response to a field in VASP, 4 runs (100 atoms): 1,514 to 2,933 s each on 16 vCPUs (AMD EPYC).", "r²SCAN+rVV10 force constants in VASP, 4 runs (100 atoms): 380 to 635 s each on 16 vCPUs (AMD EPYC, Intel Xeon).", "r²SCAN+rVV10 elastic constants in VASP, 5 runs (100 atoms): 832 to 1,408 s each on 16 vCPUs (AMD EPYC, Intel Xeon).", "HSE06 levels in VASP, 4 runs (100 atoms): 148 to 256 s each on 16 vCPUs (AMD EPYC, Intel Xeon).", "r²SCAN optical spectrum in VASP, 4 runs (100 atoms): 360 to 624 s each on 16 vCPUs (AMD EPYC, Intel Xeon).", "r²SCAN+rVV10 elastic constants in VASP, with no result: 1,074 s on 16 vCPUs (AMD EPYC)."]}